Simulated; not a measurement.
{"material": "amorphous SiO₂/largely crystalline HfO₂ with an oxide layer of 75% Ge and 25% B", "family": "dipole layers between amorphous silica and largely crystalline hafnia", "design": {"dopant": "Ge", "codopant": "B", "share": 25}, "added_cations_1e14_per_cm2": {"B": 1.81, "Ge": 5.44}, "method": "Learned potentials made this structure. NEP89 quenched the two films, and PET-MAD relaxed them, and then, with every mass set to 25 u, melted the middle of the stack at 5000 K, held it at 3200 K for 4.5 ps, cooled it to 1400 K in 9 ps and then to 100 K, and relaxed it. r²SCAN at 500 eV (PAW, Γ point, dipole correction) then relaxed it for up to 12 steps, towards 0.12 eV/Å. Atoms tagged 0 stayed where the potentials put them, and those tagged 2 moved as one body. The undoped stacks' and crystalline oxides' values were calculated beforehand in the DFT code, with the same PAW files. A threshold shift is the vacuum step of a blank, which is the same stack with a layer of HfO₂, less this stack's.", "check_against_measurements": "This method missed its check: for six elements, differences between mean shifts were 0.32 V off, where 0.25 was allowed and predicting no change gives 0.44. That supports a large change's direction, and not its size. The other quantities are unchecked. No measured shift was compared for B. No measured shift was compared for Ge.", "limits": "There is no silicon channel, gate metal or fixed charge, and the layer was put at the interface by hand. The potentials have no explicit long-range electrostatics. PET-MAD's energies favour large dipoles more than r²SCAN's do, so it probably exaggerates differences between layers. The slab's free faces can set its gap. The melt's height is fixed by an assumed volume for each oxide, which the added thickness mostly repeats.", "note": "This is one small glass. Its step scatters from glass to glass by 0.6 to 1.2 V, depending on the layer, so only the mean of many is a prediction. A state's shares are as the DFT code divides it among the atoms, and another division would give other shares.", "zero_of_the_shifts": "The blank only adds HfO₂ to HfO₂, which should shift nothing, yet its vacuum step lies 0.26 ± 0.05 V from that of the stack with no layer, for an unknown cause. So the zero of these shifts is unsure by about that much, and those from the blank were mostly more negative than the measured ones. This layer's mean shift is negative from the blank and positive from the stack with no layer, so the calculation doesn't show which way it moves a threshold.", "threshold_shift_of_all_cells_V": {"mean": -0.161, "standard_error": 0.087, "cells": 124, "mean_from_the_stack_with_no_layer": 0.099}, "r2SCAN": {"vacuum_step_hafnia_less_silica_eV": -2.092, "slab_gap_eV": 4.038, "highest_filled_state_shares": {"Si": 0.0, "O": 0.95, "Hf": 0.03, "Ge": 0.01, "B": 0.01}, "lowest_empty_state_shares": {"Si": 0.0, "O": 0.44, "Hf": 0.54, "Ge": 0.02, "B": 0.0}, "threshold_shift_V": 0.24, "largest_force_left_eV_per_angstrom": 0.139, "dopants": {"B": {"effective_coordination_number": 2.98, "oxygen_bond_angstrom": 1.373, "share_of_its_oxygens_on_Si": 0.0, "share_of_its_oxygens_on_Hf": 0.5}, "Ge": {"effective_coordination_number": 4.44, "oxygen_bond_angstrom": 1.798, "share_of_its_oxygens_on_Si": 0.09, "share_of_its_oxygens_on_Hf": 0.61}}, "Si_O_Si_bridges": 47, "oxygens_on_one_Si": 2, "O_O_bonds": 0}, "structure_from_the_learned_potentials": {"cell_angstrom": [10.5, 10.5, 29.0], "elements": "Si Si Si O O O O O Si O O O O O O O O O Si O Si O O O Si O O O O O Si O Si O O Si Si O Si Si Si O O O Si O O O Si O O Si O Si Si O O O O O O O O Si O O O Si Si O Si Si Hf O O Hf Hf O Hf O O O O O O Hf O Hf O Hf Hf O O Hf Hf O O O O Hf O O Hf O O O O Hf Hf Hf O Hf O O O O O Hf O O O O O Hf O Hf Hf O Hf O O O Hf O Hf O O O O O Hf O O O O O Ge Ge B O O B O O Ge O O O O O O O O Ge Ge O Ge", "tags": "10100011001001011011010010101011010110001111011001101101000110010101100012212221222112122222121212221112112111221111212111212122111122222121112111111111111111111111111", "positions_angstrom": [[4.793, 8.197, 11.339], [5.356, 6.507, 5.862], [5.463, 1.718, 9.194], [4.18, 5.397, 5.701], [1.628, 4.806, 5.63], [1.114, 8.47, 7.796], [4.821, 2.71, 10.286], [4.829, 4.115, 12.474], [8.049, 5.33, 6.074], [6.78, 2.412, 8.527], [4.594, 7.572, 18.969], [6.089, 2.103, 6.01], [2.906, 4.525, 7.926], [2.505, 5.407, 12.311], [0.042, 10.028, 5.998], [8.677, 3.002, 11.395], [5.662, 9.326, 12.109], [6.75, 5.894, 5.269], [2.903, 5.61, 9.128], [3.262, 8.696, 11.192], [1.043, 8.726, 6.204], [5.404, 7.981, 9.842], [2.514, 9.02, 5.645], [9.442, 9.755, 8.33], [0.515, 1.824, 9.491], [4.476, 9.098, 7.548], [1.636, 10.38, 12.356], [7.927, 3.803, 6.583], [1.022, 2.567, 12.733], [8.487, 1.21, 6.779], [9.62, 4.128, 10.669], [1.898, 1.575, 10.32], [0.017, 8.71, 8.954], [10.371, 5.116, 11.75], [3.513, 2.834, 5.989], [1.941, 1.447, 11.966], [8.958, 1.392, 11.602], [0.571, 7.324, 5.544], [4.574, 1.642, 6.362], [4.758, 7.742, 8.382], [4.75, 2.595, 11.908], [9.926, 1.018, 10.38], [5.776, 0.362, 10.015], [5.919, 1.579, 12.397], [0.358, 5.767, 5.983], [0.196, 3.39, 9.698], [0.86, 9.293, 10.173], [5.62, 6.753, 7.445], [9.351, 6.058, 8.509], [1.534, 5.894, 9.954], [8.786, 5.029, 9.622], [4.083, 9.208, 5.968], [4.031, 5.222, 10.22], [1.208, 6.026, 11.55], [9.804, 0.37, 7.202], [9.687, 7.396, 9.346], [4.896, 7.964, 5.243], [0.142, 5.61, 7.604], [4.504, 1.344, 7.966], [7.863, 0.222, 11.529], [7.504, 2.641, 15.708], [0.369, 1.413, 7.906], [4.37, 0.25, 5.544], [4.061, 5.391, 11.832], [9.456, 5.36, 5.248], [1.06, 7.578, 12.059], [3.315, 7.041, 8.549], [1.702, 8.985, 11.504], [6.267, 0.217, 11.559], [8.207, 6.273, 7.395], [3.06, 4.377, 6.302], [7.349, 2.369, 6.991], [4.028, 5.902, 16.084], [9.91, 5.188, 23.701], [6.414, 7.995, 23.756], [8.109, 10.252, 19.639], [1.164, 9.146, 23.325], [9.912, 10.438, 23.702], [8.161, 3.895, 23.33], [4.584, 10.243, 18.201], [1.162, 7.676, 21.934], [1.16, 5.151, 21.743], [2.911, 5.188, 23.696], [3.427, 1.837, 12.398], [0.85, 0.904, 17.922], [2.912, 1.312, 22.226], [9.881, 9.077, 19.498], [8.164, 9.145, 23.329], [6.409, 2.745, 23.757], [6.411, 1.309, 22.232], [1.162, 3.896, 23.324], [8.16, 2.424, 21.943], [0.139, 6.335, 14.866], [2.913, 6.562, 22.226], [8.105, 5.298, 19.512], [4.67, 10.401, 21.744], [5.786, 3.707, 19.218], [2.913, 7.998, 23.752], [4.667, 5.152, 21.745], [4.662, 3.896, 23.327], [5.306, 7.402, 15.629], [2.956, 1.056, 20.09], [6.379, 3.788, 17.082], [8.163, 7.675, 21.94], [6.482, 6.2, 20.21], [10.342, 1.71, 15.466], [8.161, 5.148, 21.746], [7.158, 7.056, 16.434], [9.81, 2.12, 18.099], [4.86, 9.33, 19.89], [4.665, 7.676, 21.938], [9.91, 1.31, 22.229], [2.914, 6.368, 20.213], [0.382, 3.672, 18.666], [2.458, 8.933, 19.487], [3.271, 3.722, 19.632], [8.161, 10.399, 21.747], [6.69, 0.558, 16.329], [6.411, 5.186, 23.703], [6.75, 8.909, 19.919], [6.229, 1.035, 20.096], [8.501, 6.76, 18.067], [1.16, 10.401, 21.742], [1.234, 10.495, 19.579], [9.915, 7.997, 23.752], [4.732, 5.432, 19.487], [4.666, 9.146, 23.327], [1.16, 2.425, 21.935], [1.615, 4.835, 19.582], [3.199, 8.132, 16.852], [7.573, 4.964, 15.698], [9.837, 6.249, 20.075], [6.413, 6.559, 22.23], [4.663, 2.426, 21.937], [9.911, 6.56, 22.228], [6.412, 10.436, 23.705], [2.913, 10.438, 23.695], [7.983, 10.478, 14.993], [2.91, 2.748, 23.75], [4.839, 4.186, 15.867], [4.66, 2.013, 19.195], [0.084, 9.371, 14.464], [9.912, 2.747, 23.754], [9.818, 1.195, 20.016], [8.999, 3.793, 14.136], [9.536, 1.216, 13.1], [10.086, 7.92, 15.351], [9.602, 0.302, 14.604], [8.054, 3.801, 15.124], [8.264, 3.704, 18.314], [2.474, 6.05, 14.964], [1.24, 5.524, 14.916], [5.005, 10.324, 15.527], [6.026, 5.728, 17.707], [2.801, 7.473, 18.513], [10.354, 8.419, 17.008], [4.812, 6.795, 12.173], [1.104, 4.154, 14.954], [1.127, 6.691, 18.439], [8.394, 7.68, 15.096], [3.23, 5.651, 17.925], [5.494, 1.97, 17.373], [6.605, 8.993, 17.072], [0.064, 2.984, 14.181], [4.758, 9.026, 16.656], [8.17, 0.759, 17.885], [10.051, 7.55, 18.561]]}, "structure_after_r2SCAN": {"cell_angstrom": [10.5, 10.5, 29.0], "elements": "Si Si Si O O O O O Si O O O O O O O O O Si O Si O O O Si O O O O O Si O Si O O Si Si O Si Si Si O O O Si O O O Si O O Si O Si Si O O O O O O O O Si O O O Si Si O Si Si Hf O O Hf Hf O Hf O O O O O O Hf O Hf O Hf Hf O O Hf Hf O O O O Hf O O Hf O O O O Hf Hf Hf O Hf O O O O O Hf O O O O O Hf O Hf Hf O Hf O O O Hf O Hf O O O O O Hf O O O O O Ge Ge B O O B O O Ge O O O O O O O O Ge Ge O Ge", "tags": "10100011001001011011010010101011010110001111011001101101000110010101100012212221222112122222121212221112112111221111212111212122111122222121112111111111111111111111111", "positions_angstrom": [[4.86, 8.16, 11.332], [5.356, 6.507, 5.862], [5.476, 1.7, 9.186], [4.18, 5.397, 5.701], [1.628, 4.806, 5.63], [1.114, 8.47, 7.796], [4.857, 2.688, 10.293], [4.865, 4.073, 12.483], [8.049, 5.33, 6.074], [6.78, 2.412, 8.527], [5.212, 7.296, 19.395], [6.089, 2.103, 6.01], [2.906, 4.525, 7.926], [2.566, 5.408, 12.358], [0.042, 10.028, 5.998], [8.836, 2.911, 11.487], [5.743, 9.298, 12.076], [6.75, 5.894, 5.269], [2.922, 5.602, 9.136], [3.317, 8.627, 11.194], [1.043, 8.726, 6.204], [5.441, 7.955, 9.826], [2.514, 9.02, 5.645], [9.442, 9.755, 8.33], [0.598, 1.794, 9.478], [4.476, 9.098, 7.548], [1.712, 10.334, 12.311], [7.927, 3.803, 6.583], [1.088, 2.496, 12.525], [8.487, 1.21, 6.779], [9.705, 4.071, 10.703], [2.03, 1.491, 10.209], [0.017, 8.71, 8.954], [10.432, 5.071, 11.791], [3.513, 2.834, 5.989], [2.064, 1.368, 11.846], [9.114, 1.282, 11.653], [0.571, 7.324, 5.544], [4.574, 1.642, 6.362], [4.758, 7.742, 8.382], [4.828, 2.555, 11.908], [10.066, 0.963, 10.4], [5.799, 0.336, 9.988], [6.007, 1.542, 12.371], [0.358, 5.767, 5.983], [0.301, 3.355, 9.735], [0.9, 9.222, 10.173], [5.62, 6.753, 7.445], [9.351, 6.058, 8.509], [1.565, 5.874, 9.985], [8.875, 4.98, 9.639], [4.083, 9.208, 5.968], [4.049, 5.198, 10.228], [1.253, 5.993, 11.582], [9.804, 0.37, 7.202], [9.672, 7.4, 9.339], [4.896, 7.964, 5.243], [0.142, 5.61, 7.604], [4.504, 1.344, 7.966], [7.935, 0.208, 11.44], [8.19, 2.39, 16.042], [0.369, 1.413, 7.906], [4.37, 0.25, 5.544], [4.117, 5.364, 11.84], [9.456, 5.36, 5.248], [1.094, 7.542, 12.078], [3.315, 7.041, 8.549], [1.758, 8.916, 11.49], [6.349, 0.19, 11.509], [8.207, 6.273, 7.395], [3.06, 4.377, 6.302], [7.349, 2.369, 6.991], [4.741, 5.705, 16.384], [10.598, 4.877, 24.088], [7.101, 7.684, 24.144], [8.698, 9.877, 20.034], [1.851, 8.835, 23.713], [10.6, 10.127, 24.09], [8.848, 3.584, 23.717], [5.254, 9.954, 18.547], [1.85, 7.365, 22.322], [1.848, 4.841, 22.13], [3.598, 4.877, 24.084], [3.518, 1.752, 12.379], [1.476, 0.981, 18.446], [3.6, 1.002, 22.614], [10.54, 8.85, 19.707], [8.852, 8.834, 23.717], [7.096, 2.434, 24.145], [7.099, 0.998, 22.619], [1.849, 3.585, 23.712], [8.847, 2.114, 22.331], [0.901, 6.171, 14.945], [3.6, 6.251, 22.614], [8.954, 4.998, 19.925], [5.358, 10.09, 22.132], [6.33, 3.416, 19.476], [3.6, 7.687, 24.14], [5.355, 4.842, 22.132], [5.35, 3.585, 23.714], [6.066, 7.189, 15.943], [3.679, 0.664, 20.461], [6.975, 3.545, 17.381], [8.85, 7.364, 22.328], [7.227, 5.812, 20.551], [11.296, 1.407, 15.166], [8.849, 4.838, 22.134], [7.878, 6.771, 16.775], [10.302, 1.954, 18.82], [5.408, 9.069, 20.268], [5.352, 7.366, 22.326], [10.597, 0.999, 22.617], [3.549, 6.047, 20.591], [0.527, 3.578, 19.792], [3.01, 8.647, 19.708], [3.802, 3.391, 19.934], [8.849, 10.089, 22.134], [7.524, 0.321, 16.669], [7.099, 4.875, 24.091], [7.298, 8.619, 20.396], [6.889, 0.77, 20.465], [9.234, 6.433, 18.396], [1.848, 10.09, 22.13], [1.869, 10.257, 19.937], [10.603, 7.687, 24.14], [5.412, 5.171, 19.828], [5.353, 8.835, 23.715], [1.847, 2.114, 22.323], [2.238, 4.575, 20.006], [3.976, 7.865, 17.174], [8.24, 4.713, 16.053], [10.53, 6.164, 20.489], [7.101, 6.249, 22.618], [5.35, 2.116, 22.325], [10.599, 6.25, 22.616], [7.1, 10.125, 24.093], [3.601, 10.128, 24.083], [8.94, 10.257, 15.494], [3.598, 2.437, 24.138], [5.477, 3.953, 16.141], [5.332, 1.686, 19.48], [0.743, 9.078, 14.541], [10.6, 2.437, 24.142], [10.435, 0.827, 20.501], [9.601, 3.58, 14.429], [9.672, 0.842, 13.099], [10.787, 7.7, 15.542], [10.323, 0.073, 14.534], [8.717, 3.556, 15.456], [8.831, 3.476, 18.602], [3.237, 5.825, 15.178], [1.995, 5.35, 14.959], [5.863, 10.052, 15.869], [6.6, 5.504, 17.994], [3.462, 7.173, 18.783], [11.123, 8.103, 17.226], [4.899, 6.754, 12.161], [1.859, 3.979, 14.854], [1.786, 6.362, 18.742], [9.094, 7.397, 15.429], [3.918, 5.4, 18.231], [6.208, 1.67, 17.685], [7.379, 8.725, 17.518], [0.689, 2.882, 14.203], [5.548, 8.778, 17.006], [8.817, 0.551, 18.381], [10.757, 7.303, 18.81]]}, "run_times": ["melt and quench of 2 cells with the learned potential PET-MAD, 64 runs (167 atoms): 2,628 to 5,734 s each on 4 vCPUs (AMD EPYC, Intel Xeon).", "r²SCAN relaxation, 127 runs (167 atoms): 89 to 947 s each on 16 vCPUs (AMD EPYC, Intel Xeon).", "HSE06 single point, 4 runs (167 atoms): 550 to 1,149 s each on 16 vCPUs (AMD EPYC, Intel Xeon)."]}